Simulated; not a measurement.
{"material": "amorphous Pr₀.₆Ge₀.₄O₁.₇ on GaN", "family": "amorphous insulators on GaN and silicon carbide", "design": {"channel": "GaN", "host": "Pr", "guest": "Ge", "share": 0.4, "nitrogen": 0}, "what": "band alignment of amorphous Pr₀.₆Ge₀.₄O₁.₇ on GaN(0001)", "method": "The line-up is the mean of 10 stacks in r²SCAN, and the insulator's edges are the median of 6 vibrating cells in dielectric-dependent PBE0. All were quenched with the learned potential PET-MAD. The channel's edges are HSE06's, with spin–orbit coupling. The code is our DFT code, but for the channel's lattice and spin–orbit shift and the permittivity, which are VASP's. The interfaces are abrupt, with no interlayer. A stack has a gap if r²SCAN gives it over 0.3 eV at its one k-point. The others are averaged in, and the barriers are unsound if they are the majority. The optical permittivity is from r²SCAN in VASP.", "check_against_measurements": {"summary": "Barriers for holes were compared with 18 photoemission values from three groups, mostly of simple oxides on GaN. A change of insulator within one group's values was 0.63 eV off, against 1.03 eV for predicting no change, but among the metal oxides alone it was hardly better than predicting no change. Barriers for electrons failed the same check (1.6 eV off, no better than no change), and oxynitrides, the interface's own dipole and the other properties are unchecked.", "properties": {"barrier for holes": {"bar": "missed, with an error in a change of 0.63 eV, where 0.5 was allowed and predicting no change gives 1.03", "least_change_taken_as_resolved": "0.65 eV"}}, "failed": {"barrier for electrons": "an error in a change of 1.63 eV, against a bar of 0.50 and 1.60 for predicting no change"}}, "known_limit": "Against 12 measured cases on GaN and SiC, ten of this method's conduction edges were within about 0.8 eV, as often high as low. MgO's was about 3 eV too low, and that of an oxide of Al and Ti 1.5 eV too high. So a change in the barrier for electrons between insulators was no better than predicting none. Where our DFT code holds a lanthanide's 4f shell in the core, it uses pslibrary's PAW files with an added f projector. That projector was set by agreement with VASP, so a repeat in VASP isn't wholly independent.", "caveats": ["The learned potential treated Pr as La. DFT has Pr with its 4f shell in the core, so the edges leave out any 4f levels.", "By our own rule, a cell is partly crystallised if its cations' strongest Bragg peak is over half a perfect crystal's. Glassy ones have 0.15 to 0.4 of it, and some lie between.", "The hybrid's gaps of these glasses can miss those of real films by about 2 eV either way. Silica's is 9.9 eV against a measured 8.9 (Afanas'ev and Stesmans, 2000), and MgO's barriers on GaN are 2.3 eV for holes and 0.1 for electrons, against a measured 1.2 and 2.8 (Supardan and colleagues, 2019)."], "percent_of_stacks_with_a_gap": 100.0, "channel_gap_ev": 3.154, "values": {"electron_barrier_ev": 1.646, "hole_barrier_ev": 0.698, "insulator_gap_ev": 5.499, "density_g_cm3": 5.655, "optical_permittivity": 3.613}, "standard_errors_of_sampling": {"electron_barrier_ev": 0.113, "hole_barrier_ev": 0.128, "insulator_gap_ev": 0.109, "density_g_cm3": 0.043, "optical_permittivity": 0.023}, "partly_crystallised_but_counted_with_the_rest": {"stacks": "0 of 10", "cells_of_the_glass": "0 of 6"}, "definitions": "The barrier for holes is the channel's valence edge less the insulator's, and that for electrons is the insulator's conduction edge less the channel's. By our own rule, the glass's valence edge passes over one filled level for every 20 anions, which in oxides usually puts it 0.2 to 0.7 eV under the highest, and with nitrogen can put it further. Its conduction edge passes over up to as many empty levels that are spread over fewer than ten atoms.", "run_times": ["r²SCAN and HSE06 on the channel's crystal in our DFT code (4 atoms): 11 s on 16 vCPUs (Intel Xeon).", "melt, quench and vibrations of the glass with PET-MAD, 6 runs (100 atoms): 1,585 to 2,849 s each on 4 vCPUs (AMD EPYC).", "r²SCAN relaxation of the glass in our DFT code, 6 runs (100 atoms): 306 to 564 s each on 16 vCPUs (Intel Xeon).", "levels of the glass in our DFT code, once with HSE06 and twice with dielectric-dependent PBE0, 6 runs (100 atoms): 336 to 656 s each on 16 vCPUs (Intel Xeon).", "melt and quench of the insulator on the channel with PET-MAD, 10 runs (285 atoms): 837 to 1,664 s each on 16 vCPUs (AMD EPYC, Intel Xeon).", "r²SCAN relaxation of the stack in our DFT code, 10 runs (375 atoms): 678 to 1,646 s each on 16 vCPUs (Intel Xeon)."]}